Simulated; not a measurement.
{"formula": "Ag3Sc3ZrTe8", "space_group": "R-3m", "property": "refractive index and optical absorption", "method": {"name": "r²SCAN+rVV10 by independent particles, moved to HSE06's gap, without excitons, local fields, phonons or spin–orbit coupling", "program": "dft", "known_error": "In our tests on 54 crystals with direct gaps over 1.2 eV, it missed the refractive index measured below the gap by 3% on average, while Abbe numbers were about a quarter too high, and absorption near the edge was often only half the measured."}, "notes": ["If p, d or f levels of Te form a band edge, spin–orbit coupling mixes them, which can brighten a weak or forbidden transition, though not one that parity forbids, and can shrink the spread between polarisations.", "The onsets share the error of HSE06's gap. In our tests on nine compounds of Cu with an early transition metal, HSE06 was usually too wide, by 0.3 eV on average, and in two such oxides of Ag it was within 0.25.", "Coordinates of k are in the reciprocal axes of the conventional cell.", "The remaining notes are on the crystal's structure and ground state.", "r²SCAN+rVV10 puts Cu's and Ag's filled d levels too high, so such a compound's gap is typically 0.6 to 1.1 eV too narrow, and can close.", "With spin–orbit coupling a gap in r²SCAN+rVV10 is usually too narrow, so it needn't be nearer the real one than the gap without."], "caution": "Some of these results are doubtful; see the notes after them.", "structure": {"cell": {"a": 8.294, "c": 21.056}, "sites": [["Ag", "9d", 0.5, 0, 0.5], ["Sc", "9e", 0.5, 0, 0], ["Zr", "3a", 0, 0, 0], ["Te", "6c", 0, 0, 0.2524], ["Te", "18h", 0.1662, 0.8338, 0.5863]], "relaxed_in": "r²SCAN+rVV10", "starting_structure": "a calculated one from the Alexandria database"}, "values": {"refractive_index_at_long_wavelengths": 3.49, "electronic_permittivity": 12.2, "refractive_index_at_589_nm": 3.92, "refractive_index_at_589_nm_by_polarisation": {"across c": 4.02, "along c": 3.88}, "birefringence_at_long_wavelengths": 0.36, "birefringence_at_589_nm": 0.14, "abbe_number": null, "onset_of_direct_absorption_at_1_per_μm_eV": 0.98, "onset_above_band_gap_eV": 0.35, "onset_of_direct_absorption_at_10_per_μm_eV": 1.72, "direct_absorption_at_589_nm_per_μm": 44, "efficiency_of_an_ideal_solar_cell_0.5_μm_thick_by_direct_absorption_percent": 15.7}, "ground_state": {"method": "r²SCAN+rVV10", "program": "dft", "energy_above_hull_meV_per_atom": 64, "magnetic_order": "none"}, "notes_on_the_results": {"notes": ["Every transition is moved up by 0.42 eV, which makes the least direct gap 0.91 eV, as in HSE06. The band gap in HSE06 is 0.62 eV, and without phonons nothing is absorbed between the two.", "The transition across r²SCAN+rVV10's least direct gap, at the zone-boundary point k = (0, 0, 1.5), is weak: its Kane energy 2|p|²/m is 0.07 eV, as a mean over polarisations (0.10 across c and 0.00 along c). That is summed over the 2 transitions within about 0.03 eV of the lowest. The first transition at that point whose mean Kane energy is 1 eV or more lies 0.55 eV higher.", "Some polarisation reaches 1 per μm at 0.97 eV, and at 1.46 eV all of them do, a spread of 0.50 eV. By axis, it is first reached at 0.97 eV across c and 1.46 eV along c.", "Up to 8 eV, the mean ε₂, smoothed by 0.1 eV, has peaks of 14 at 2.1 eV and 15 at 4.0 eV.", "Light of 589 nm lies above the direct gap, so the index there is the real part of a complex one, which we haven't tested and which can change fast with the wavelength. The mean index doesn't rise from 656 nm to 486, where it is 4.50 and 3.10, so it has no Abbe number.", "Sunlight (AM1.5G) offers 61.4 mA/cm² above the band gap of 0.62 eV, of which a film 500 nm thick on a mirror, with no reflection at its front, absorbs 49.0 by direct transitions. With only the radiative loss of a perfect absorber with that gap, a film's efficiency would be 15.7%.", "Spin–orbit coupling, which is left out, narrows the least direct gap by 0.32 eV, and may move the onsets by as much. A solar cell's efficiency could be far from this one.", "The remaining notes are on the crystal's structure and ground state.", "Spin–orbit coupling takes the ground state's density of states at the Fermi level from 0.00 to 0.02 per eV per atom."]}, "run_times": {"this_property": ["HSE06 single point with band energies, 4 runs (15 atoms, 50 k-points): from 47 s (bands at 6 k-points) to 2.6 min (bands at 3 k-points) on 16 vCPUs, summing to 6.2 min.", "HSE06 single point (15 atoms, 50 k-points): 21 s on 16 vCPUs (AMD EPYC).", "r²SCAN+rVV10 single point with independent-particle optics (15 atoms, 108 k-points, 210 bands, k·p interpolation between the k-points): 2.0 min on 4 vCPUs (Intel Xeon).", "r²SCAN+rVV10 single point with independent-particle optics (15 atoms, 108 k-points, 1 k-point for the optics, 40 empty bands): 60 s on 4 vCPUs (Intel Xeon).", "Together these used 1.9 vCPU-hours."]}}